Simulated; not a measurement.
{"formula": "Ag4ZrS4", "space_group": "I-42m", "property": "Bader charges", "method": {"name": "r²SCAN, with Bader's analysis of the density", "program": "our DFT code", "known_error": "In our tests on over 100 crystals, our DFT code's and VASP's mean charges of an element differed by 0.01 e in the median, and by about 0.3 e at most, in perchlorates, where our DFT code's match a calculation with all the electrons."}, "notes": ["Sites are numbered by element in the order of the structure's list, and are given only where an element's atoms differ by 0.05 e or more.", "A Bader charge is not an oxidation state: in a salt it's usually smaller, and in an alloy it also counts how the atoms share the space.", "Our own script averages the atoms' charges, and gives any maximum of the density on a bond between two like atoms of a non-metal or metalloid to those atoms.", "The remaining notes are on the crystal's structure and ground state.", "r²SCAN puts Cu's and Ag's filled d levels too high, so such a compound's gap is typically 0.6 to 1.1 eV too narrow, and can close."], "structure": {"cell": {"a": 6.127, "c": 11.105}, "sites": [["Ag", "4c", 0, 0.5, 0], ["Ag", "4e", 0, 0, 0.2829], ["Zr", "2a", 0, 0, 0], ["S", "8i", 0.2294, 0.2294, 0.1262]], "relaxed_in": "r²SCAN", "starting_structure": "a calculated one from the Alexandria database"}, "values": {"mean_charges_e": {"Ag": 0.4, "Zr": 1.97, "S": -0.9}, "charges_of_unlike_sites_e": {"Ag1": 0.35, "Ag2": 0.46}, "mean_basin_volumes_Å3": {"Ag": 22.4, "Zr": 13.8, "S": 26.3}}, "ground_state": {"method": "r²SCAN", "program": "our DFT code", "energy_above_hull_meV_per_atom": 51, "magnetic_order": "none"}, "run_times": {"this_property": ["Our DFT code, r²SCAN single point with Bader charges (9 atoms, 200 k-points): 18 s on 4 vCPUs (AMD EPYC)."]}}